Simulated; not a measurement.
{"formula": "Mg3Pd12Ag", "space_group": "P4/mmm", "property": "Bader charges", "method": {"name": "r²SCAN, with Bader's analysis of the density", "program": "our DFT code", "known_error": "In our tests on over 100 crystals, our DFT code's and VASP's mean charges of an element differed by 0.01 e in the median, and by about 0.3 e at most, in perchlorates, where our DFT code's match a calculation with all the electrons."}, "notes": ["Sites are numbered by element in the order of the structure's list, and are given only where an element's atoms differ by 0.05 e or more.", "A Bader charge is not an oxidation state: in a salt it's usually smaller, and in an alloy it also counts how the atoms share the space.", "Our own script averages the atoms' charges, and gives any maximum of the density on a bond between two like atoms of a non-metal or metalloid to those atoms.", "Electrons between the atoms, as in an electride, count as an atom's unless the density has a maximum there."], "structure": {"cell": {"a": 3.932, "c": 15.767}, "sites": [["Mg", "1a", 0, 0, 0], ["Mg", "2g", 0, 0, 0.2491], ["Pd", "1c", 0.5, 0.5, 0], ["Pd", "1d", 0.5, 0.5, 0.5], ["Pd", "2h", 0.5, 0.5, 0.2489], ["Pd", "4i", 0, 0.5, 0.1246], ["Pd", "4i", 0, 0.5, 0.3729], ["Ag", "1b", 0, 0, 0.5]], "relaxed_in": "r²SCAN", "starting_structure": "a calculated one from the Alexandria database"}, "values": {"mean_charges_e": {"Mg": 1.62, "Pd": -0.42, "Ag": 0.17}, "charges_of_unlike_sites_e": {"Pd1": -0.54, "Pd2": -0.09, "Pd3": -0.51, "Pd4": -0.54, "Pd5": -0.31}, "mean_basin_volumes_Å3": {"Mg": 5.3, "Pd": 17.7, "Ag": 14.9}}, "ground_state": {"method": "r²SCAN", "program": "our DFT code", "energy_above_hull_meV_per_atom": 12, "magnetic_order": "none"}, "run_times": {"this_property": ["Our DFT code, r²SCAN single point with Bader charges (16 atoms, 864 k-points): 15 s on 16 vCPUs (AMD EPYC)."]}}